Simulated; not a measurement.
{"formula": "GaSb3Se6", "space_group": "Cmc2_1", "property": "spin–orbit splittings at the band edges", "method": {"name": "r²SCAN with spin–orbit coupling", "program": "dft", "known_error": "In our tests on 11 semiconductors with no atom heavier than tellurium, r²SCAN's split-off energies were typically 5% under the measured ones (in Carrier and Wei, arXiv:cond-mat/0403409), while its gaps are usually too narrow, and its spin splittings have had only one test against measurement (Sakano et al., arXiv:1205.3005)."}, "notes": ["The bands, and so the gap, were made self-consistent with spin–orbit coupling, with no atom moved.", "Coordinates of k are in the reciprocal axes of the conventional cell.", "The remaining notes are on the crystal's structure and ground state.", "Without spin–orbit coupling, a narrow gap in r²SCAN+rVV10 of a compound of Sb, Te, Hg or Tl can be too wide as well as too narrow."], "structure": {"cell": {"a": 11.62, "b": 14.452, "c": 6.883}, "sites": [["Ga", "4a", 0, 0.2196, 0], ["Sb", "4a", 0, 0.3778, 0.4653], ["Sb", "8b", 0.183, 0.1179, 0.3531], ["Se", "4a", 0, 0.0589, 0.1141], ["Se", "4a", 0, 0.2196, 0.6533], ["Se", "8b", 0.1601, 0.4689, 0.6633], ["Se", "8b", 0.171, 0.2765, 0.1615]], "relaxed_in": "r²SCAN+rVV10", "starting_structure": "a calculated one from the Alexandria database"}, "values": {"r²SCAN_gap_without_the_coupling_eV": 1.07, "r²SCAN_gap_with_the_coupling_eV": 0.97, "valence_top_at": "near k = (0.17, 1, 0)", "conduction_bottom_at": "near k = (0, 0.08, 0.04)", "valence_spin_splitting_meV": 58, "valence_spin_splitting_coefficient_α_eV_Å": 0.4, "conduction_spin_splitting_meV": 18, "conduction_spin_splitting_coefficient_α_eV_Å": 0.32}, "ground_state": {"method": "r²SCAN+rVV10", "program": "dft", "energy_above_hull_meV_per_atom": 91, "magnetic_order": "none"}, "notes_on_the_results": {"notes": ["Without the coupling, neither edge is a threefold level that lies clear of the other bands, so no split-off energy is given.", "Spins at the valence edge: the band's two branches lie 58 meV apart. The edge lies 0.090 Å⁻¹ from the zone-boundary point k = (0, 1, 0), where time reversal makes them meet, and 20 meV higher than the band there. Near that point they part by 2αk, with a linear coefficient α of 0.40 eV Å along [1 0 0], 0.06 along [0 1 0], and next to nothing at right angles to both. The spins keep mostly to one axis, along [0 1 0]. Their component along it makes up 98% of their squared length, with each direction of k weighted by its splitting squared. Rashba's pattern makes up 64% of the spins' squared length, with the same weights.", "Spins at the conduction edge: the band's two branches lie 18 meV apart. The edge lies 0.053 Å⁻¹ from Γ, where time reversal makes them meet, and 6.0 meV lower than the band there. Near Γ they part by 2αk, with a linear coefficient α of 0.32 eV Å along [0 1 0] and next to nothing across it. The edge's offset is partly in a direction with less splitting, and parts the levels only as 0.036 Å⁻¹ would at the largest α. The spins keep mostly to one axis, along [1 0 0]. Their component along it makes up 99% of their squared length, with each direction of k weighted by its splitting squared. Rashba's pattern makes up 42% of the spins' squared length, with the same weights."]}, "run_times": {"this_property": ["r²SCAN single point, 2 runs (20 atoms): 9 s (16 k-points) and 24 s (64 k-points) on 4 vCPUs (AMD EPYC).", "r²SCAN single point with band energies, 2 runs (20 atoms, 16 k-points): 18 s (bands at 46 k-points) and 22 s (bands at 24 k-points) on 16 vCPUs.", "r²SCAN single point with band energies, 3 runs (20 atoms, 16 k-points, bands at 7 k-points): 12 to 22 s each on 4 vCPUs (AMD EPYC), summing to 48 s.", "r²SCAN+SOC single point with band energies (20 atoms, 16 k-points, with a search for the band edges over many further k-points): 2.5 min on 16 vCPUs (Intel Xeon).", "Together these used 57 vCPU-minutes."]}}